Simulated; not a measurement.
{"film": "Al3Sc", "face": "Al₃Sc(111)", "precursor": "ScCl3", "co_reactants": ["Al(CH3)3"], "about": "A calculated cycle of thermal atomic layer deposition (ALD), in growth on one face of the film itself, so it says nothing of nucleation on another material. Its values are calculated, and use a measurement only where they say so. The precursor and the process may never have been tried, and volatility wasn't calculated. * marks an adsorbed species, (g) a gas and (s) a solid. Formulas show which atoms are joined, and no multiple bonds.", "caveat": "In rev-vdW-DF2's tests of this slab with Cl, CO and an adatom, a finer k-mesh than the energies' moved an energy of adsorption by up to 0.03 eV (2.3%), a wider cell (where the site was the same) by 0.04 eV (2.8%), and more held layers by 0.11 eV (7.6%), where the percentages are of those energies' mean size.", "series": ["Thermal ALD on Al₃Sc(111) with Al(CH3)3, in which the metal's precursor changes", "Thermal ALD on Al₃Sc(111) from ScCl3, in which the co-reactant changes", "Thermal ALD from ScCl3 and Al(CH3)3, in which the film or its face changes"], "conditions": "ScCl3 at 10 Pa for 2 s, then Al(CH3)3 at 100 Pa for 10 s, each followed by 5 s in vacuum. Single ScCl3 units are in equilibrium with larger molecules, which are taken to land as such units with no barrier. Single Al(CH3)3 units are in equilibrium with larger molecules, which are taken to land as such units with no barrier.", "method": {"slab": "The slab was cut from the crystal at rev-vdW-DF2's lattice (a = 4.094 Å), and is 7.3 Å thick, with its lowest 50% of atoms held and Al and Sc outermost. In rev-vdW-DF2 it had the lowest surface energy of 9 endings of 5 low-index faces that aren't polar, each in its smallest cell, at chemical potentials midway between those of the film's equilibria with its two neighbouring solids.", "dft": "Plane-wave PAW DFT in our DFT code. Each adsorbed fragment and each step was calculated alone on a slab about 11 to 14 Å wide. Learned potentials proposed poses and paths, and rev-vdW-DF2 gave the structures and the adsorbates' harmonic vibrations. r²SCAN+rVV10, optB88-vdW and RPBE are single points on those. optB88-vdW is close kin to rev-vdW-DF2, so their agreement shows little. RPBE has no dispersion, and can leave a molecule unbound on those structures, which acts as a false barrier to its landing, so its kinetics means little for bulky precursors.", "network": "The steps were listed by rule: the loss of each ligand, the scissions of small fragments, chosen transfers of H and of ligands, and the ways to volatile products. A step outside that list may be faster. A metal complex or silane that any of our cycles doses is taken only in the pose in which it lands, even where a step makes it on the face. Some have a form that is lower by 0.2 to about 2 eV, so such a step can be far too slow. No step here joins C* to C2*, which can matter. The co-reactant by itself runs on all this cycle's steps, which depend on the precursor's ligands, so its own deposit, and whether growth counts as self-limited, can differ greatly between cycles on one face.", "rates": "Harmonic transition-state theory, on the adsorbates' own modes less a saddle's lowest, with those under 50 cm⁻¹ raised to that, and ideal gases with their full entropy. There's no tunnelling, and equivalent paths count once. Diffusion and a molecule's landing in its adsorbed state are assumed to have no barrier. An atom joins or leaves a solid, with no barrier, as a bare adatom. On a flat face a lone one usually lies well above the solid, so the last ligand may leave more easily at a real step or island. A metal atom can also do so with one of the face's O, as at a kink, and in a further run with one halogen. Either can give etching, which may or may not be real. Where DFT's layers of a compound film's own elements, or of Al or Zn, gather into islands, atoms also pass straight between those and the solids, which can speed etching as well as growth, though a step's values are a lone adatom's. Other atoms first have to leave theirs.", "simulation": "Our own mean-field rate equations, with 15 sites a nm² and nothing fitted to measurements, ran from the clean face for up to 100 cycles. Residues can go on building up for thousands, so even a growth that isn't marked as still changing may later fall, or stop. By-products never return, one with a metal, Si or B but no C or H leaves no faster than its vapour pressure in that functional allows (where it isn't also a reactant, and the calculated solids and 100 Pa of O2 can make it up; RPBE's is often many powers of ten above the others', and can give false etching), and the face keeps its structure. In a cycle, residues stay on top and block the face, and a solid that their chemical potentials favour is only noted. The precursor was also run by itself, on the steps that all its cycles on this face share, and once more with its metal's carbides, nitrides, oxides and phosphides free to grow and one atomic layer of the film within reach. Any carbon of its own can also become graphite, with no barrier, in a third such run, and in no other. In those three its own O, and its N except on a nitride, are crowded as its other fragments are. No other solid has a surface of its own, so the model can miss the growth of an oxide that ends a real window. The cycles ended sooner only where they repeated exactly, or were very slow to integrate. Any others are marked as still changing if their deposit varied by over 5% plus 0.005 atoms a nm² in the last 30, unless they swing. A swing's mean can depend on the time steps. The metal and each calculated compound of the film's two elements can grow, with no barrier to nucleation or to mixing, though a bare metal atom reaches a compound only through its pure solid, and one atomic layer of the earlier film can react in each cycle, or in the whole of a reactant's run by itself. Many windows rest on that depth. Bare foreign adatoms that are under 1e-20 a site name no solid, unless the face also holds islands of them, or bare carbon chains.", "crowding": "A fragment's binding weakens as in DFT's layers of it, or of one with the same two or more atoms other than H, and steeply beyond the densest, which a small cell can make too sharp for a large ligand. Any other, and NH3, is raised by the layer's spreading pressure times its van der Waals footprint, and if it's volatile by at most its binding. Any attraction in DFT's layers is left out, unless single atoms gather into islands. A gas with a calculated vapour pressure counts as volatile above 1e-4 Pa, a sharp switch that can itself start or stop the growth. Only this cycle's own layers lend their curves, so another cycle on this face may crowd the same fragment differently. A molecule that may lie on top of the layer takes almost no room, so one that evaporates slowly can pile up past a layer. A metal complex's saddle is raised as its reactants are, and any other by the mean of its two sides. There are no hydrogen bonds between unlike species, so NH3 and H2O are hindered too much. In 5678 of our rev-vdW-DF2 calculations of a fragment or a saddle in a layer of another, made after this rule was chosen, the mean rise was 0.52 eV, and 0.80 eV by this rule, whose mean error was 0.50 eV (77% of the rises' mean size). 40% of those layers were of O, CO, Cl or F, and 75% on pure metals. A full layer can jam, since a step's products need their whole size in it, which can give a false lack of growth. Growth can be very sensitive to those sizes: making one residue 7% smaller cut one cycle's a hundredfold, and giving fragments that differ only in H their own sizes, in place of one, moved some onsets by over 200 K, in several functionals alike. The model also assumes that H crowds only H, that bare metal atoms crowd only each other, that a co-reactant's own O, N, halogen, Si, B, Al or Zn species crowd only each other (but for O beside a halide or oxide precursor), and that all the rest crowd each other. In DFT's layers those groups do crowd each other. The assumption stands in for a real layer's defects and for reactions on top of it, so the groups' amounts can add up to more than a real face holds. One further run has a single group."}, "checks_against_measurements": ["This model missed our pass mark against published processes (70% of each outcome right, and temperatures within 50 K, better than guessing their median and 75% in order). So did an earlier version, whose cases guided its changes. It ran at its own doses, on flat faces, and is fitted to no case, but wasn't built blind to any. Growth counted, self-limited or not, at any temperature that the paper tried, unless one foreign solid stayed favoured. The figures are rev-vdW-DF2's. Its new cases are too few for a pass. Of 6 processes that grew the metal, it grew it in 3, but all of those are just old cases with one more dose. In 6 that grew an oxide or a nitride, it grew no metal, but nothing else either. For 7 precursors, its temperatures of decomposition were a mean 219 K from the published ones (42% of the absolute temperature; +162 K with its sign), or 120 K (23%; +40 K) if their carbon can become graphite, against 85 K for guessing their median. Many of the published ones are only upper bounds, and one is disputed. On the old cases, which are no test of the changes, it grew the metal in 19 of the 24 that did (RPBE in 4, and rev-vdW-DF2 in 2 if every adsorbate crowds every other), and wrongly in 3 of the 11 that didn't. It was off by 78 K (16%; +58 K) in 18 lowest reported temperatures of growth, against 47 K for guessing, and by 267 K (50%; +255 K) in 8 of decomposition, or 126 K (24%; +37 K) with graphite, against 86 K. Temperatures outside 50 to 650 °C count as those ends, and without graphite 9 of the 15 precursors didn't decompose below 650 °C. Most of the processes that grew the metal burn the ligands of Ru, Rh or Ir, and none confirms the model's growth from a chloride, or of a silicide or an aluminide.", "Against the tabulated enthalpies of 26 whole reactions of 12 precursors (halides, carbonyls and RuO₄), for each molecule of precursor, the mean absolute error was 1.57 eV (47% of the mean size) in rev-vdW-DF2, 1.59 (47%) in r²SCAN+rVV10, 1.94 (57%) in optB88-vdW and 1.76 (52%) in RPBE. Every one was too far uphill in every method, so the methods' spread doesn't show this error. VASP repeated three of them in all but RPBE, and was a further 0.05 to 0.36 eV uphill (2% to 13% of the error). In rev-vdW-DF2, 93 differences between them of over 0.3 eV (5.1 on average) were 15% off, and 95% had the right sign. So rev-vdW-DF2 missed our pass mark (0.5 eV and 15%). For 3 that burn two precursors' ligands, the mean absolute error was 5.53 eV (8.9% of the mean size) in rev-vdW-DF2, 4.46 (7.1%) in r²SCAN+rVV10, 5.67 (9.1%) in optB88-vdW and 4.88 (7.8%) in RPBE. So rev-vdW-DF2 missed our pass mark (the same).", "Against 15 barriers of small molecules on Ru, Rh, Ir and NiAl, derived from measurements (three are those of functionals that match molecular beams, one of them RPBE), the mean absolute error was 0.41 eV (46% of the mean size) in rev-vdW-DF2, 0.50 (55%) in r²SCAN+rVV10, 0.35 (39%) in optB88-vdW and 0.16 (18%) in RPBE. On average rev-vdW-DF2 put the 7 from the gas 0.56 eV (77%) too low, the 5 splittings on the surface 0.29 eV (31%) too low and the 3 recombinations 0.28 eV (22%) too high. In rev-vdW-DF2, 29 differences between them of over 0.2 eV (0.87 on average) were 58% off, and 86% had the right sign. So rev-vdW-DF2 missed our pass mark (0.2 eV and 25%, with differences under 50% off and 85% right in sign). RPBE met it. Trends between faces are barely tested. No measured case had a halogen, a precursor or a large ligand, or was on Mo or a silicide.", "Against 9 binding energies of H, O and small molecules on Ru, Rh and Ir, derived from measurements, the mean absolute error was 0.33 eV (29% of the mean size) in rev-vdW-DF2, 0.49 (43%) in r²SCAN+rVV10, 0.33 (29%) in optB88-vdW and 0.29 (25%) in RPBE. In rev-vdW-DF2, all of them were too strong. RPBE's error is mostly that of NH₃ and two alkanes, which it binds too weakly or not at all. In rev-vdW-DF2, 7 differences between them of over 0.2 eV (0.61 on average) were 25% off, and 100% had the right sign. So rev-vdW-DF2 missed our pass mark (0.2 eV and 25%, with differences under 50% off and 85% right in sign). Trends between faces are barely tested. No measured case had a halogen, a precursor or a large ligand, or was on Mo or a compound."], "this_network": {"fragments": 37, "steps": {"with a saddle": 49, "with no saddle on their lowest proposed path": 3, "with an estimated top": 5, "dropped, since a fragment of theirs falls apart by itself": 1}, "layers": 11}, "how_steps_are_given": "Each functional's list is the reaction energy and the barrier (electronic, in eV), and log10 of the rate constant per second at 200, 300 and 400 °C. All are for the bare face, and count from reactants that lie apart, so crowding changes them. A rate is the constant times each reactant's coverage, and a landing's is for one site at its dose's pressure. The bonds and the prefactor are rev-vdW-DF2's, and the prefactor goes with the electronic barrier at 300 °C. The lists of fastest steps rank only scissions, chosen transfers and desorption, and not additions or most other reverse steps, which may be faster.", "cycle": {"simulation": "rev-vdW-DF2's at 400 °C", "outcome": "the cycles deposit an excess of the co-reactant's metal, with solid C favoured; the co-reactant by itself, from the clean face, goes on depositing its own metal", "route": "A closed route for one unit of film, which doesn't run at any useful rate. It's pieced together from the commonest steps in any of that simulation's cycles, with a preference for taking up a co-reactant and for ordinary by-products.", "net": {"reaction": "6 Al(CH3)3(g) + 1/2 [ScCl3]2(g) → Al3Sc(s) + 3 Al(CH3)2Cl(g) + 3 C2H4(g) + 6 CH4(g)", "electronic energy, and free energy at 200, 300 and 400 °C with each gas at 1 bar, in eV": {"rev-vdW-DF2": [-1.16, -3.32, -3.78, -4.22], "r²SCAN+rVV10": [-0.93, -3.1, -3.56, -3.99], "optB88-vdW": [-0.6, -2.77, -3.22, -3.66], "RPBE": [-1.18, -3.35, -3.81, -4.24]}, "agreement": "The functionals agree on the sign at 300 °C, where they differ by up to 0.59 eV, or 16% of its mean size.", "by_other_methods": {"about": "Enthalpy at 298 K, partly from measurement. The gases and the solid's free atoms are in each method, in Gaussians, with rev-vdW-DF2's vibrations. The atoms condense by their elements' measured enthalpies of sublimation (CRC Handbook, 2000), and a compound forms from its elements in rev-vdW-DF2. It has no spin–orbit coupling, whose lowering of a heavy atom would put deposition further downhill. No rate or simulation uses it. Against the tabulated enthalpies of 12 reductions of gaseous halides and oxides by H₂, the mean absolute error was 0.46 eV (20% of the mean size) in ωB97M-V, 0.55 (23%) in ωB97M(2) and 0.35 (15%) in CCSD(T). So ωB97M-V missed our pass mark (0.5 eV and 15%). On the 26 reactions by which the slabs' methods were checked, the mean absolute error was 0.72 eV (21% of the mean size) in ωB97M-V, 0.85 (25%) in ωB97M(2) and 0.32 (9.4%) in CCSD(T). On the 3 that burn ligands, the mean absolute error was 1.68 eV (2.7% of the mean size) in ωB97M-V, 1.68 (2.7%) in ωB97M(2) and 0.32 (2.1%) in CCSD(T) (on the 1 that gave a value). No scored case had Rh or Ir.", "enthalpy_at_25_°C_eV": {"CCSD(T)": -0.86, "ωB97M-V": -0.59, "ωB97M(2)": -0.72}}}, "doses": [{"dose": "ScCl3", "sum": "1/2 [ScCl3]2(g) → ScCl3*", "steps": [{"step": "[ScCl3]2(g) → 2 ScCl3*", "times": "1/2", "rev-vdW-DF2": [-3.95, 0.0, 3.7, 3.6, 3.6], "r²SCAN+rVV10": [-4.1, 0.0, 3.7, 3.6, 3.6], "optB88-vdW": [-4.06, 0.0, 3.7, 3.6, 3.6], "RPBE": [-2.06, 0.0, 3.7, 3.5, 2.4]}]}, {"dose": "Al(CH3)3", "sum": "6 Al(CH3)3(g) + ScCl3* → Al3Sc(s) + 3 Al(CH3)2Cl(g) + 3 C2H4(g) + 6 CH4(g)", "steps": [{"step": "Al(CH3)3(g) → Al(CH3)3*", "times": "6", "rev-vdW-DF2": [-1.07, 0.0, 5.0, 4.9, 4.9], "r²SCAN+rVV10": [-1.15, 0.0, 5.0, 4.9, 4.9], "optB88-vdW": [-1.11, 0.0, 5.0, 4.9, 4.9], "RPBE": [-0.2, 0.0, 1.9, 1.7, 1.6]}, {"step": "Al(CH3)3* → Al(CH3)2* + CH3*", "times": "6", "rev-vdW-DF2": [-0.35, 0.21, 9.8, 10.2, 10.4], "r²SCAN+rVV10": [-0.42, 0.16, 10.3, 10.6, 10.8], "optB88-vdW": [-0.3, 0.25, 9.4, 9.8, 10.1], "RPBE": [-0.28, 0.3, 8.8, 9.4, 9.8], "bonds_at_the_saddle": "Al–C 2.40 Å", "log10_prefactor": 12.0}, {"step": "ScCl3* → ScCl2* + Cl*", "rev-vdW-DF2": [0.65, 0.69, 5.3, 6.6, 7.5], "r²SCAN+rVV10": [0.67, 0.73, 4.9, 6.2, 7.2], "optB88-vdW": [0.69, 0.72, 5.0, 6.4, 7.3], "RPBE": [0.68, 0.7, 5.2, 6.5, 7.5], "bonds_at_the_saddle": "Sc–Cl 3.60 Å", "log10_prefactor": 12.7}, {"step": "Al(CH3)2* → Al(CH3)* + CH3*", "times": "3", "rev-vdW-DF2": [0.06, 0.84, 3.7, 5.2, 6.3], "r²SCAN+rVV10": [-0.02, 0.79, 4.1, 5.6, 6.6], "optB88-vdW": [0.08, 0.87, 3.3, 4.9, 6.0], "RPBE": [0.09, 0.89, 3.2, 4.8, 5.9], "bonds_at_the_saddle": "Al–C 2.23 Å", "log10_prefactor": 12.6}, {"step": "Al(CH3)* → Al* + CH3*", "times": "3", "rev-vdW-DF2": [0.27, 1.21, 1.0, 3.1, 4.7], "r²SCAN+rVV10": [0.29, 1.36, -0.7, 1.8, 3.5], "optB88-vdW": [0.29, 1.19, 1.2, 3.3, 4.8], "RPBE": [0.53, 1.39, -0.9, 1.6, 3.3], "bonds_at_the_saddle": "Al–C 3.01 Å", "log10_prefactor": 13.8}, {"step": "CH3* → CH2* + H*", "times": "6", "rev-vdW-DF2": [-0.32, 0.99, 3.8, 5.4, 6.5], "r²SCAN+rVV10": [-0.38, 1.02, 3.5, 5.1, 6.3], "optB88-vdW": [-0.34, 1.04, 3.2, 4.9, 6.1], "RPBE": [-0.17, 1.11, 2.5, 4.3, 5.6], "bonds_at_the_saddle": "C–H 1.59 Å", "log10_prefactor": 14.1}, {"step": "CH2* → CH* + H*", "times": "6", "rev-vdW-DF2": [0.47, 1.29, 1.1, 3.2, 4.7], "r²SCAN+rVV10": [0.41, 1.38, 0.0, 2.3, 4.0], "optB88-vdW": [0.41, 1.29, 1.0, 3.2, 4.7], "RPBE": [0.58, 1.33, 0.6, 2.8, 4.4], "bonds_at_the_saddle": "C–H 1.71 Å", "log10_prefactor": 14.5}, {"step": "2 CH* → C2H2*", "times": "3", "rev-vdW-DF2": [-0.45, 0.61, 6.1, 7.3, 8.1], "r²SCAN+rVV10": [-0.24, 0.81, 3.9, 5.5, 6.5], "optB88-vdW": [-0.34, 0.67, 5.4, 6.7, 7.6], "RPBE": [-0.64, 0.54, 6.8, 7.9, 8.6], "bonds_at_the_saddle": "C–C 2.39 Å", "log10_prefactor": 12.6}, {"step": "C2H2* + H* → CH2CH*", "times": "3", "rev-vdW-DF2": [0.28, 0.72, 5.4, 6.8, 7.7], "r²SCAN+rVV10": [0.3, 0.78, 4.7, 6.2, 7.2], "optB88-vdW": [0.32, 0.78, 4.8, 6.2, 7.3], "RPBE": [0.27, 0.73, 5.3, 6.6, 7.6], "bonds_at_the_saddle": "C–H 1.44 Å", "log10_prefactor": 13.1}, {"step": "CH2CH* + H* → C2H4*", "times": "3", "rev-vdW-DF2": [-0.2, 0.81, 4.3, 5.8, 6.9], "r²SCAN+rVV10": [-0.21, 0.88, 3.6, 5.2, 6.4], "optB88-vdW": [-0.18, 0.85, 3.9, 5.5, 6.6], "RPBE": [-0.33, 0.76, 4.8, 6.3, 7.3], "bonds_at_the_saddle": "C–H 1.74 Å", "log10_prefactor": 13.0}, {"step": "C2H4* → C2H4(g)", "times": "3", "rev-vdW-DF2": [0.99, 0.99, 6.5, 8.3, 9.5], "r²SCAN+rVV10": [1.14, 1.14, 4.9, 6.9, 8.3], "optB88-vdW": [0.96, 0.96, 6.8, 8.5, 9.7], "RPBE": [0.26, 0.26, 13.0, 13.1, 13.1], "log10_prefactor": 17.0}, {"step": "ScCl2* + CH3* → Sc(CH3)Cl2*", "times": "6", "rev-vdW-DF2": [-0.07, 0.5, 8.4, 9.2, 9.9], "r²SCAN+rVV10": [-0.05, 0.57, 7.6, 8.6, 9.3], "optB88-vdW": [-0.11, 0.5, 8.4, 9.3, 9.9], "RPBE": [-0.07, 0.53, 8.0, 9.0, 9.6], "bonds_at_the_saddle": "Sc–C 2.84 Å", "log10_prefactor": 13.6}, {"step": "Sc(CH3)Cl2* + H* → ScCl2* + CH4*", "times": "6", "note": "Its top is the highest of several saddles.", "rev-vdW-DF2": [0.03, 0.78, 5.0, 6.5, 7.5], "r²SCAN+rVV10": [0.07, 0.82, 4.5, 6.1, 7.2], "optB88-vdW": [0.07, 0.83, 4.5, 6.0, 7.1], "RPBE": [-0.25, 0.72, 5.7, 7.1, 8.0], "bonds_at_the_saddle": "Sc–C 2.29 Å, C–H 1.65 Å", "log10_prefactor": 13.3}, {"step": "ScCl2* → ScCl* + Cl*", "rev-vdW-DF2": [0.86, 0.86, 3.5, 5.1, 6.2], "r²SCAN+rVV10": [0.91, 0.93, 2.7, 4.5, 5.7], "optB88-vdW": [0.89, 0.89, 3.2, 4.9, 6.0], "RPBE": [0.91, 0.91, 3.0, 4.7, 5.9], "bonds_at_the_saddle": "Sc–Cl 3.76 Å", "log10_prefactor": 12.6}, {"step": "ScCl* → Sc* + Cl*", "rev-vdW-DF2": [0.99, 0.99, 2.1, 3.9, 5.2], "r²SCAN+rVV10": [1.09, 1.1, 0.9, 2.9, 4.3], "optB88-vdW": [1.01, 1.01, 1.8, 3.7, 5.0], "RPBE": [1.07, 1.07, 1.3, 3.3, 4.7], "bonds_at_the_saddle": "Sc–Cl 4.44 Å", "log10_prefactor": 12.6}, {"step": "Al(CH3)2* + Cl* → Al(CH3)2Cl*", "times": "3", "note": "Its lowest proposed path had no saddle. Any further barrier is the height of a pose on that path over the lowest one.", "rev-vdW-DF2": [0.16, 0.25, 9.5, 10.0, 10.3], "r²SCAN+rVV10": [0.2, 0.3, 9.1, 9.6, 10.0], "optB88-vdW": [0.12, 0.25, 9.6, 10.0, 10.4], "RPBE": [0.07, 0.3, 9.0, 9.6, 10.0], "log10_prefactor": 12.2}, {"step": "Al(CH3)2Cl* → Al(CH3)2Cl(g)", "times": "3", "rev-vdW-DF2": [1.43, 1.43, 2.8, 5.3, 7.0], "r²SCAN+rVV10": [1.5, 1.5, 2.1, 4.7, 6.5], "optB88-vdW": [1.48, 1.48, 2.3, 4.9, 6.6], "RPBE": [0.59, 0.59, 11.8, 12.7, 13.1], "log10_prefactor": 17.9}, {"step": "CH4* → CH4(g)", "times": "6", "rev-vdW-DF2": [0.19, 0.19, 11.5, 11.7, 11.8], "r²SCAN+rVV10": [0.2, 0.2, 11.3, 11.5, 11.7], "optB88-vdW": [0.21, 0.21, 11.3, 11.5, 11.6], "RPBE": [-0.1, 0.0, 13.0, 13.1, 13.1], "log10_prefactor": 13.3}, {"step": "Sc* → Sc(s)", "reaction_energy_eV": {"rev-vdW-DF2": -0.43, "r²SCAN+rVV10": -0.4, "optB88-vdW": -0.45, "RPBE": -0.41}}, {"step": "1/2 Sc(s) + Al* → 1/2 ScAl2(s)", "times": "2", "reaction_energy_eV": {"rev-vdW-DF2": -0.8, "r²SCAN+rVV10": -0.86, "optB88-vdW": -0.74, "RPBE": -0.82}}, {"step": "ScAl2(s) + Al* → Al3Sc(s)", "reaction_energy_eV": {"rev-vdW-DF2": -0.48, "r²SCAN+rVV10": -0.39, "optB88-vdW": -0.41, "RPBE": -0.42}}]}]}, "competing_reactions": {"fastest_steps_of_each_reactant_and_ligand": {"ScCl3*": [{"step": "ScCl3* → ScCl2* + Cl*", "values": "as above"}, {"step": "ScCl3* + Al* → ScCl2* + AlCl*", "rev-vdW-DF2": [0.73, 0.93, 2.9, 4.6, 5.8], "r²SCAN+rVV10": [0.68, 0.94, 2.7, 4.5, 5.7], "optB88-vdW": [0.78, 0.96, 2.5, 4.3, 5.6], "RPBE": [0.44, 0.73, 5.0, 6.3, 7.3], "bonds_at_the_saddle": "Sc–Cl 4.55 Å, Cl–Al 2.20 Å", "log10_prefactor": 12.8}, {"step": "ScCl3* + Al(CH3)2* → Al(CH3)2Cl* + ScCl2*", "note": "Its top is the highest of several saddles.", "rev-vdW-DF2": [0.81, 1.07, 1.0, 3.0, 4.3], "r²SCAN+rVV10": [0.86, 1.11, 0.6, 2.7, 4.1], "optB88-vdW": [0.8, 1.05, 1.2, 3.1, 4.5], "RPBE": [0.75, 1.14, 0.3, 2.4, 3.9], "bonds_at_the_saddle": "Sc–Cl 4.14 Å, Al–Cl 2.21 Å", "log10_prefactor": 12.4}, {"step": "ScCl3* → ScCl3(g)", "rev-vdW-DF2": [2.97, 2.97, -13.3, -8.0, -4.3], "r²SCAN+rVV10": [3.12, 3.12, -14.9, -9.3, -5.4], "optB88-vdW": [3.06, 3.06, -14.2, -8.7, -4.9], "RPBE": [1.82, 1.82, -1.0, 2.2, 4.4], "log10_prefactor": 18.2}], "Al(CH3)3*": [{"step": "Al(CH3)3* → Al(CH3)2* + CH3*", "values": "as above"}, {"step": "Al(CH3)3* → Al(CH3)3(g)", "rev-vdW-DF2": [1.07, 1.07, 6.8, 8.6, 9.9], "r²SCAN+rVV10": [1.15, 1.15, 5.9, 7.9, 9.3], "optB88-vdW": [1.11, 1.11, 6.4, 8.3, 9.6], "RPBE": [0.2, 0.2, 13.0, 13.1, 13.1], "log10_prefactor": 18.1}, {"step": "Al(CH3)3* + ScCl3* → Al(CH3)3Cl* + ScCl2*", "note": "Its top isn't a converged saddle, but is held where a learned potential's was.", "rev-vdW-DF2": [1.05, 1.11, 0.0, 2.0, 3.5], "r²SCAN+rVV10": [1.12, 1.12, 0.5, 2.5, 3.8], "optB88-vdW": [1.04, 1.08, 0.2, 2.2, 3.6], "RPBE": [0.95, 0.96, 1.5, 3.3, 4.6], "log10_prefactor": 11.8}], "CH3*": [{"step": "CH3* → CH2* + H*", "values": "as above"}, {"step": "CH3* → CH3(g)", "rev-vdW-DF2": [2.17, 2.17, -5.7, -1.9, 0.8], "r²SCAN+rVV10": [2.07, 2.07, -4.6, -1.0, 1.6], "optB88-vdW": [2.15, 2.15, -5.4, -1.6, 1.0], "RPBE": [1.66, 1.66, -0.2, 2.7, 4.6], "log10_prefactor": 17.2}]}, "the_precursor_alone": {"about": "One dose and purge of the precursor on the clean face at 400 °C, in rev-vdW-DF2's simulation.", "gases_given_off_less_taken_up_per_nm2": {"[ScCl3]2(g)": -1.3, "AlCl(g)": 0.061, "ScCl3(g)": 0.026}, "left_on_each_nm2": {"ScCl3*": 2.5, "Al*": 0.25}, "one_of_its_routes": "[ScCl3]2(g) → 2 ScCl3*", "steps": [{"step": "[ScCl3]2(g) → 2 ScCl3*", "values": "as above"}]}, "by_thermodynamics": {"about": "Each reactant's most favourable overall reaction by itself or with the film, whatever its rate, among the calculated solids and this network's gases, by rev-vdW-DF2's free energy at 300 °C.", "ScCl3": {"reaction": "[ScCl3]2(g) → 2 ScCl3(s)", "electronic energy, and free energy at 200, 300 and 400 °C with each gas at 1 bar, in eV": {"rev-vdW-DF2": [-2.75, -1.5, -1.25, -1.01], "r²SCAN+rVV10": [-3.13, -1.87, -1.63, -1.38], "optB88-vdW": [-3.13, -1.88, -1.63, -1.39], "RPBE": [-0.75, 0.51, 0.75, 1.0]}, "agreement": "The functionals disagree on the sign at 300 °C, where they differ by up to 2.38 eV, or 181% of its mean size."}, "Al(CH3)3": {"reaction": "Al3Sc(s) + Al(CH3)3(g) → Al4C3(s) + ScH2(s) + 7/2 H2(g)", "electronic energy, and free energy at 200, 300 and 400 °C with each gas at 1 bar, in eV": {"rev-vdW-DF2": [-0.55, -2.01, -2.15, -2.3], "r²SCAN+rVV10": [-0.65, -2.11, -2.25, -2.4], "optB88-vdW": [-0.97, -2.43, -2.57, -2.72], "RPBE": [1.2, -0.26, -0.4, -0.55]}, "agreement": "The functionals agree on the sign at 300 °C, where they differ by up to 2.17 eV, or 118% of its mean size."}}, "decomposition_in_the_gas": {"method": "Single points in Gaussian bases in our DFT code, on PBE0-D3(BJ) structures, for the single steps that a search with the learned potential OrbMol-v2 found likeliest. Saddles have transition-state theory's rates, and bonds that break without one a ceiling, from rejoining at every collision. The rates are for 10 Pa of the vapour in 100 Pa of N2, and are forward ones alone, so less is lost where the products rejoin. Surfaces, chains and routes of several steps aren't counted, and can be far faster. Against 5 measured rates of silanes' and aluminium alkyls' eliminations at high pressure, the rates were off by a mean factor of 18.1 in ωB97M-V, 19.8 in PBE0-D3(BJ) and 86.0 in r²SCAN-D4. As free-energy barriers, in ωB97M-V, 8 differences between them of over 0.2 eV (0.68 on average) were 29% off, and 100% had the right sign. So ωB97M-V missed our pass mark (tenfold, with differences under 50% off and 85% right in sign). No transition metal's rate was checked, nor the slowing at low pressure. These rates aren't in the simulation.", "ScCl3": {"fastest_at_400_°C": "ScCl3 → ScCl2 + Cl", "doubts": ["Some of these results are doubtful; see the notes after them."], "log10 of the calculated channels' forward rate per second at 200, 300 and 400 °C": {"ωB97M-V": [-44.1, -33.1, -25.4], "PBE0-D3(BJ)": [-44.3, -33.2, -25.5], "r²SCAN-D4": [-45.4, -34.1, -26.3], "ωB97M(2)": [-45.1, -33.9, -26.1], "CCSD(T)": [-46.0, -34.6, -26.7]}, "notes_on_the_results": {"doubts": ["These are the rates of the route through single ScCl3 alone, and neither the vapour's rate nor a ceiling on it: at 300 °C it's mostly oligomers, which may decompose far faster by themselves.", "The splitting of Sc2Cl6 isn't counted as decomposition. In ωB97M-V, under 0.1% of the formula units in 10 Pa are single ScCl3 at 100 °C, and 5.1% at 400 °C. The total lacks their reactions with each other, and the oligomers' own channels."]}}, "Al(CH3)3": {"fastest_at_400_°C": "Al(CH3)3 → Al(CH3)2 + CH3", "log10 of a ceiling on the calculated channels' forward rate per second at 200, 300 and 400 °C": {"ωB97M-V": [-21.6, -14.8, -9.9], "PBE0-D3(BJ)": [-18.9, -12.6, -8.1], "r²SCAN-D4": [-17.6, -11.4, -7.1], "ωB97M(2)": [-21.1, -14.3, -9.6], "CCSD(T)": [-20.3, -13.7, -9.0]}}}}, "simulated_growth": {"about": "Simulated every 25 °C. Growth is the metal's atoms a nm² in the last cycle, and counts from 0.15. It's unlimited, as in chemical vapour deposition, if it's over 30 or if a dose of the precursor by itself still deposits over a quarter as much after 200 to 1,900 s of it, on the shared steps, which lack any traps or routes that this cycle's add. That deposit may then still be changing, by tenfold or more. What one reactant deposits otherwise is named at about that share, and etching is a net loss of the metal. Such rates assume an endless supply of gas. Self-limited growth needn't be saturated, since the cycle may clear the residues that stop a reactant by itself. A window is where growth is self-limited, the metal's share of the deposit is within 9 at.% of the film's, the precursor doesn't go on depositing with its residues, and no foreign solid is named. One is named only if it's favoured at the end of every dose (in unlimited growth, of the precursor's), among the elements and the incomplete set of compounds, nearly all binary, that were calculated. The face also has to hold over one atom a nm² of each of its foreign elements, even if only in whole ligands, so a solid may be favoured within a window too. Of several, the one that gains most for each of its atoms is named, though another may be more stable. All four functionals put every checked deposition from a halide, a carbonyl or RuO4 too far uphill, by about half of its enthalpy's mean size, so a lack of growth, or etching, may be false even where they agree.", "doubt": "In rev-vdW-DF2 ScCl3's dose is over 10,000 times its vapour pressure at 50 to 350 °C, so it would probably just condense there. The model doesn't let it, so any growth there may be false.", "rev-vdW-DF2": {"outcomes": {"50 °C": "no growth of Al3Sc, with solid Sc4C3 favoured", "75 to 325 °C": "no growth of Al3Sc, with solid C favoured", "350 °C": "no growth of Al3Sc, with solid C favoured; the co-reactant by itself, from the clean face, goes on depositing its own metal", "375 to 650 °C": "the cycles deposit an excess of the co-reactant's metal, with solid C favoured; the co-reactant by itself, from the clean face, goes on depositing its own metal"}, "°C": [100, 150, 200, 250, 300, 350, 400], "Sc in a cycle": [0, 0, 0, 0, 0, 0, 0], "Al in a cycle": [0.0055, 0, 0, 0, 0, 0.39, 1.9], "Sc from the precursor alone": [0, 0, 0, 0, 0, 0, 0], "atoms from Al(CH3)3 alone, in one dose after a long exposure of the clean face": [0, 0, 0, 0, 0, 0.25, 0.64], "still_changing_in_the_last_cycle": "75 to 100 and 375 to 550 °C", "at_350_°C_where_the_cycles_give_no_growth": {"left_on_each_nm2": {"Al*": 14, "C2*": 6.8, "Al(CH3)*": 6.6, "C*": 0.17}}}, "r²SCAN+rVV10": {"outcomes": {"50 to 75 °C": "no growth of Al3Sc, with solid Sc4C3 favoured", "100 to 250 °C": "no growth of Al3Sc, with solid C favoured", "275 to 300 °C": "no growth of Al3Sc, with solid C favoured; the co-reactant by itself, from the clean face, goes on depositing its own metal", "325 to 650 °C": "the cycles deposit an excess of the co-reactant's metal, with solid C favoured; the co-reactant by itself, from the clean face, goes on depositing its own metal"}, "°C": [100, 150, 200, 250, 300, 350, 400], "Sc in a cycle": [0, 0, 0, 0, 0, 0, 0], "Al in a cycle": [0.0055, 0, 0, 0.044, 0.8, 8.8, 26], "Sc from the precursor alone": [0, 0, 0, 0, 0, 0, 0], "atoms from Al(CH3)3 alone, in one dose after a long exposure of the clean face": [0, 0, 0, 0, 0.8, 8.3, 7.9], "still_changing_in_the_last_cycle": "250 and 375 to 575 °C", "at_300_°C_where_the_cycles_give_no_growth": {"left_on_each_nm2": {"Al*": 14, "C2*": 6.3, "Al(CH3)*": 3.5, "C*": 1.0}}}, "optB88-vdW": {"outcomes": {"50 to 75 °C": "no growth of Al3Sc, with solid Sc4C3 favoured", "100 to 325 °C": "no growth of Al3Sc, with solid C favoured", "350 to 375 °C": "no growth of Al3Sc, with solid C favoured; the co-reactant by itself, from the clean face, goes on depositing its own metal", "400 to 650 °C": "the cycles deposit an excess of the co-reactant's metal, with solid C favoured; the co-reactant by itself, from the clean face, goes on depositing its own metal"}, "°C": [100, 150, 200, 250, 300, 350, 400], "Sc in a cycle": [0, 0, 0, 0, 0, 0, 0], "Al in a cycle": [0, 0, 0, 0, 0, 0.26, 1.6], "Sc from the precursor alone": [0, 0, 0, 0, 0, 0, 0], "atoms from Al(CH3)3 alone, in one dose after a long exposure of the clean face": [0, 0, 0, 0, 0, 0.18, 0.99], "still_changing_in_the_last_cycle": "125 and 400 to 625 °C", "at_375_°C_where_the_cycles_give_no_growth": {"left_on_each_nm2": {"Al*": 14, "C2*": 6.8, "Al(CH3)*": 6.6, "C*": 0.25}}}, "RPBE": {"outcomes": {"50 to 75 °C": "no growth of Al3Sc", "100 to 250 °C": "no growth of Al3Sc, with solid C favoured", "275 °C": "no growth of Al3Sc, with solid C favoured; the co-reactant by itself, from the clean face, goes on depositing its own metal", "300 to 425 °C": "growth, with solid C favoured; the co-reactant by itself, from the clean face, goes on depositing its own metal", "450 to 550 °C": "growth, with solid C favoured; a dose converts or removes nearly all of the main solid within reach, so the amounts may depend on that assumed depth; the co-reactant by itself, from the clean face, goes on depositing its own metal", "575 to 600 °C": "growth, with solid C favoured; the co-reactant by itself, from the clean face, goes on depositing its own metal", "625 to 650 °C": "growth, off the film's composition, with solid C favoured; a dose converts or removes nearly all of the main solid within reach, so the amounts may depend on that assumed depth; the co-reactant by itself, from the clean face, goes on depositing its own metal"}, "°C": [100, 150, 200, 250, 300, 350, 400], "Sc in a cycle": [0, 0.015, 0.036, 0.082, 0.2, 0.32, 0.43], "Al in a cycle": [0, 0.045, 0.11, 0.25, 0.62, 0.97, 1.3], "Sc from the precursor alone": [0, 0, 0, 0, 0, 0, 0], "atoms from Al(CH3)3 alone, in one dose after a long exposure of the clean face": [0, 0, 0, 0.15, 0.63, 1.7, 2.5], "at_275_°C_where_the_cycles_give_no_growth": {"left_on_each_nm2": {"Al*": 10, "C*": 0.85, "C2*": 0.8, "Al(CH3)*": 0.55}, "most_limiting_step": "Al(CH3)3* → Al(CH3)2* + CH3*, in the dose and purge of Al(CH3)3. Its barrier on the bare face is 0.30 eV. Made ten times faster both ways, it raises the growth a few cycles later from 0.14 to 0.21, the most of 15 tried that pile up no residue. Over the last 20 of 200 more cycles the mean growth is 0.23 with that haste, and 0.14 without."}}, "rev-vdW-DF2, if every adsorbate crowds every other": {"50 to 100 °C": "no growth of Al3Sc", "125 °C": "no growth of Al3Sc, with solid ScH2 favoured", "150 °C": "no growth of Al3Sc, with solid Sc2C3 favoured", "175 to 250 °C": "no growth of Al3Sc, with solid C favoured", "275 °C": "no growth of Al3Sc, with solid C favoured; the co-reactant by itself, from the clean face, goes on depositing its own metal", "300 to 350 °C": "the cycles deposit an excess of the co-reactant's metal, with solid C favoured; the co-reactant by itself, from the clean face, goes on depositing its own metal", "375 to 400 °C": "growth, off the film's composition, with solid C favoured; the co-reactant by itself, from the clean face, goes on depositing its own metal", "425 to 650 °C": "growth, off the film's composition, with solid C favoured; a dose converts or removes nearly all of the main solid within reach, so the amounts may depend on that assumed depth; the co-reactant by itself, from the clean face, goes on depositing its own metal"}, "rev-vdW-DF2, if a metal atom can join or leave the film with one halogen, as at a kink": {"50 °C": "no growth of Al3Sc, with solid Sc4C3 favoured", "75 to 325 °C": "no growth of Al3Sc, with solid C favoured", "350 °C": "no growth of Al3Sc, with solid C favoured; the co-reactant by itself, from the clean face, goes on depositing its own metal", "375 to 650 °C": "the cycles deposit an excess of the co-reactant's metal, with solid C favoured; the co-reactant by itself, from the clean face, goes on depositing its own metal"}}, "one_simulated_cycle": {"about": "Cycle 100 of rev-vdW-DF2's simulation at 400 °C, on each nm². Only the largest amounts are given.", "doses": [{"dose": "ScCl3", "gases_given_off_less_taken_up": {"CH3(g)": 1.1, "Al(CH3)3(g)": 0.0072}, "left_after_its_purge": {"Al*": 14, "C2*": 6.8, "Al(CH3)*": 3.5, "C*": 0.18}, "change_in_solids": {"Al(s)": 1.1}}, {"dose": "Al(CH3)3", "gases_given_off_less_taken_up": {"CH3(g)": 4.4, "Al(CH3)3(g)": -1.8}, "left_after_its_purge": {"Al*": 14, "C2*": 6.8, "Al(CH3)*": 4.6, "C*": 0.18}, "change_in_solids": {"Al(s)": 0.72}}]}, "simulated_window_up_to_400_°C": {"rev-vdW-DF2": "none", "r²SCAN+rVV10": "none", "optB88-vdW": "none", "RPBE": "none", "agreement": "No functional has one.", "rev-vdW-DF2, if every adsorbate crowds every other": "none", "rev-vdW-DF2, if a metal atom can join or leave the film with one halogen, as at a kink": "none"}}